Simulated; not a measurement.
{"formula": "CuRu2(P2O7)2", "space_group": "P-1", "property": "lattice thermal conductivity", "of": {"temperature_K": 600}, "method": {"name": "the phonons' Boltzmann equation with three-phonon, four-phonon and isotope scattering but none by electrons or spins, and wave-like tunnelling between branches, on forces from r²SCAN", "program": "The DFT code, phono3py 4.13 and FourPhonon 1.3, with our own scripts for the force constants", "known_error": "In our test on six metals, against the lattice's part in published calculations that have the electrons' scattering, three came within 15% and three were about 2 to 4 times too high, and four carbides and nitrides that we checked for their high values were 4 to 9 times too high."}, "notes": ["The crystal is taken as perfectly ordered, and any mixing of its elements on one kind of site, as in a solid solution, would usually lower the conductivity, and greatly if their masses differ widely.", "The conductivity is a mean over directions, for the perfect lattice as it is at 0 K, whether or not that survives to this temperature.", "The force constants were fitted to the forces in 142 randomly displaced supercells, without the long-range forces of Born charges, which need a gap.", "The forces are those of the ferromagnetic state that was calculated, at 0 K. Heat that the spins carry is left out, and so is their scattering of phonons. That scattering would lower the lattice's part, above all where the spins are disordered.", "In r²SCAN the crystal has no gap, or one of under 0.1 eV. Heat that electrons carry, which is most of a good metal's, is left out, and so is their scattering of phonons. In our test, InAs, InSb and black phosphorus, whose calculated gaps are under 0.1 eV, came within 13% of their measured conductivities. Cu, TiC and θ-TaN came within 15% of the lattice's part in published calculations that have that scattering, but W was 4 times as high. Al was about 2 to 3.5 times as high as published even without it. TiN, HfN, TaC and NbC, which were checked for their high values, were 4 to 9 times as high as published lattice parts.", "The strongest bonds set the cubic forces' share, which says little of a loosely held atom.", "The carriers' medians are weighted by the heat that each mode carries, and that of the free path needn't be the product of the other two. These medians follow whichever modes still carry the heat, so more scattering can raise them.", "Branches are counted from the lowest at each wavevector.", "The phonons' mesh has 315 wavevectors, and a listed mode's share of the heat is that of all its equivalent wavevectors together. The modes nearest Γ also stand for the longer waves that the mesh misses, so their shares, and those of the lowest frequencies, depend on the mesh. The four-phonon rates are sampled at random, so the lifetime and share of a mode that is scattered mostly that way can be far off.", "Tunnelling between branches is in the conductivity, and is left out of the shares of the heat and of the medians.", "An element's sites are numbered in the order in which the structure lists them.", "The heat capacity and the diffusivity too are the vibrations' alone.", "The supercells' electrons are smeared by 0.2 eV, which weakens any anomaly that comes from the Fermi surface.", "Wavevectors q are in the reciprocal axes of the conventional cell.", "The remaining notes are on the crystal's structure and ground state.", "r²SCAN binds monovalent Cu in oxides too weakly against divalent Cu and the metal, by about 0.1 eV for each Cu atom in our test against measurement. So it makes Cu₂O unstable against CuO and Cu, though the real one is stable.", "Without a U, r²SCAN can turn an insulating oxide or halide with moments into a metal.", "r²SCAN can give a metal moments that are too large, or that the real one lacks, and can choose the wrong order."], "caution": "Some of these results are doubtful; see the notes after them.", "structure": {"cell": {"a": 4.82, "b": 6.767, "c": 8.178, "alpha": 92.75, "beta": 92.12, "gamma": 107.6}, "sites": [["Cu", "1a", 0, 0, 0], ["Ru", "1b", 0, 0, 0.5], ["Ru", "1e", 0.5, 0.5, 0], ["P", "2i", 0.0363, 0.66, 0.7695], ["P", "2i", 0.3833, 0.7471, 0.3134], ["O", "2i", 0.1467, 0.8473, 0.6707], ["O", "2i", 0.1241, 0.2858, 0.0804], ["O", "2i", 0.1772, 0.8804, 0.3216], ["O", "2i", 0.1961, 0.5125, 0.343], ["O", "2i", 0.2802, 0.5753, 0.817], ["O", "2i", 0.3839, 0.2151, 0.5496], ["O", "2i", 0.4869, 0.751, 0.1389]], "relaxed_in": "r²SCAN", "starting_structure": "a calculated one from the Materials Project"}, "values": {"conductivity_W_per_m_K": 2.2, "conductivity_by_axis_W_per_m_K": {"a": 2.4, "b": 2.4, "c": 1.8}, "principal_conductivities_W_per_m_K": [1.5, 2.4, 2.5], "isotopically_pure_conductivity_W_per_m_K": 2.2, "conductivity_in_100_nm_grains_W_per_m_K": 1.9, "conductivity_by_axis_within_one_100_nm_grain_W_per_m_K": {"a": 2.1, "b": 2.1, "c": 1.6}, "frequency_below_which_heat_is_carried_in_100_nm_grains_cm-1": {"50%": 78, "90%": 257}, "percent_of_heat_by_the_lowest_three_branches_in_100_nm_grains": 49, "lattice_thermal_diffusivity_mm2_per_s": 0.74, "isochoric_heat_capacity_MJ_per_m3_K": 2.95, "heat_carriers": {"median_free_path_nm": 6.6, "median_speed_km_per_s": 2.9, "median_lifetime_ps": 2.4, "percent_of_heat_capacity_that_carries_half_the_heat": 0.94}, "frequency_below_which_heat_is_carried_cm-1": {"50%": 65, "90%": 234}, "percent_of_heat_by_frequency_cm-1": {"0 to 50": 37, "50 to 100": 28, "100 to 150": 13, "150 to 200": 8, "200 to 250": 4, "250 to 300": 2, "300 to 350": 2, "over 350": 5}, "percent_of_heat_by_branch": {"1": 16, "2": 24, "3": 16, "4": 6, "5": 5, "6": 3, "7 to 63": 30}, "modes_that_carry_the_most_heat": [{"branch": 1, "at": "q = (0, 0, 1/5)", "equivalent_wavevectors": 2, "frequency_cm-1": 28, "speed_km_per_s": 4.5, "lifetime_ps": 16, "percent_of_heat": 4.2}, {"branch": 2, "at": "q = (1/9, 0, 0)", "equivalent_wavevectors": 2, "frequency_cm-1": 32, "speed_km_per_s": 4.2, "lifetime_ps": 17, "percent_of_heat": 3.7}, {"branch": 3, "at": "q = (0, 0, 1/5)", "equivalent_wavevectors": 2, "frequency_cm-1": 42, "speed_km_per_s": 6.5, "lifetime_ps": 6.4, "percent_of_heat": 3.6}, {"branch": 2, "at": "q = (0, 0, 1/5)", "equivalent_wavevectors": 2, "frequency_cm-1": 38, "speed_km_per_s": 4.6, "lifetime_ps": 8.9, "percent_of_heat": 2.6}, {"branch": 1, "at": "q = (1/9, 0, −1/5)", "equivalent_wavevectors": 2, "frequency_cm-1": 31, "speed_km_per_s": 3.9, "lifetime_ps": 14, "percent_of_heat": 2.2}, {"branch": 1, "at": "q = (1/9, −1/7, 0)", "equivalent_wavevectors": 2, "frequency_cm-1": 29, "speed_km_per_s": 3.5, "lifetime_ps": 16, "percent_of_heat": 2.2}, {"branch": 2, "at": "q = (0, 1/7, 0)", "equivalent_wavevectors": 2, "frequency_cm-1": 30, "speed_km_per_s": 4.2, "lifetime_ps": 10, "percent_of_heat": 2.0}, {"branch": 3, "at": "q = (1/9, 0, 0)", "equivalent_wavevectors": 2, "frequency_cm-1": 45, "speed_km_per_s": 4.3, "lifetime_ps": 7.5, "percent_of_heat": 1.7}], "heat_capacity_weighted_anharmonic_linewidth_percent_of_frequency": 4.8, "that_linewidth_without_four_phonon_scattering_percent": 2.9, "cubic_forces_at_classical_thermal_displacements_percent_of_harmonic": 19, "four_phonon_percent_of_heat_carrying_phonons_scattering": 34, "tunnelling_percent_of_conductivity": 28}, "ground_state": {"method": "r²SCAN", "program": "dft", "energy_above_hull_meV_per_atom": 18, "magnetic_order": "ferromagnetic"}, "notes_on_the_results": {"notes": ["The direction of the lowest principal value lies 30° from c.", "The conductivity would be 49% higher without four-phonon scattering, and 1% lower in the relaxation-time approximation.", "Our own correction for the longest sound waves, which phono3py's mesh samples poorly, gives 11% of the conductivity.", "The grains' walls are taken to scatter every phonon. The conductivity in grains includes 0.61 W/(m K) of tunnelling, which was calculated again with the walls' scattering added to the modes' widths. The values by axis within one grain include tunnelling.", "Tunnelling isn't calculated again for the mean values without four-phonon scattering and with one isotope of each element, but is held at 0.61 W/(m K).", "By the fitted force constants, the lowest optical mode at Γ is 54 cm⁻¹, with 86% of its kinetic energy on Cu; and the lowest mode of the waves that double the cell, at q = (0, 1/2, 0), is 21 cm⁻¹, with 67% of its kinetic energy on Cu and 26% on O (10% on O5). Under 40 cm⁻¹ the fit can be off by tens of cm⁻¹, and can hide a weak instability. A mode can be low because its atoms are heavy, so these shares needn't show which atom is held most loosely.", "At 600 K its phonons are strongly damped. Heat then also shifts their frequencies, which is left out, and can change the value by a third or more.", "In its harmonic spectrum, by frozen waves, a mode at Γ or on the zone's boundary is too soft, beside the calculation's noise, to be sure of its frequency or that it's real.", "The remaining notes are on the crystal's structure and ground state.", "The ground state's Fermi level lies about 0.8 eV below a gap of about 0.8 eV, with 3 holes between them for every 21 atoms.", "The ground state leaves out spin–orbit coupling, which is strong on Ru, and can change or remove the moments, and with them the order and any gap."]}, "run_times": {"this_property": ["Drawing of randomly displaced supercells: 5 s on 4 vCPUs (AMD EPYC).", "r²SCAN single point, 146 runs (spin-polarised): from 54 s (63 atoms, 24 k-points) to 4.9 min (105 atoms, 24 k-points) on 16 vCPUs (AMD EPYC), summing to 5.0 h.", "phono3py and FourPhonon, phonon Boltzmann transport with three-phonon scattering and randomly sampled four-phonon processes, after a fit of force constants to given forces (21 atoms, 315 three-phonon q-points): 23 min on 16 vCPUs (AMD EPYC).", "Together these used 86 vCPU-hours."]}}